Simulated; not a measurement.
{"formula": "Mg14FeZn", "space_group": "P-6m2", "property": "electric field gradients and quadrupole couplings", "method": {"name": "r²SCAN", "program": "dft", "known_error": "In our tests on 74 crystals, none a known magnet or with a U, 83 quadrupole couplings lay typically 10% from the measured ones, but small ones can be far off, and in four salts with nearly degenerate d orbitals Fe's Mössbauer splittings were mostly 1.6 to 3 times too large."}, "notes": ["The gradients are those of the magnetic state, whose order, uneven filling of the orbitals or slight distortion can give a site a gradient or an asymmetry that the structure's symmetry forbids.", "The remaining notes are on the crystal's structure and ground state.", "r²SCAN puts the magnetic metals Cr, Fe and Co too low in energy beside many of their compounds, so one that has been made can seem unstable, most of all where that element is among its competing phases.", "r²SCAN can give a metal moments that are too large, or that the real one lacks, and can choose the wrong order."], "caution": "Some of these results are doubtful; see the notes after them.", "structure": {"cell": {"a": 6.23, "c": 9.945}, "sites": [["Mg", "2g", 0, 0, 0.2501], ["Mg", "3j", 0.8332, 0.1668, 0], ["Mg", "3k", 0.8339, 0.1661, 0.5], ["Mg", "6n", 0.4945, 0.5055, 0.2493], ["Fe", "1c", "1/3", "2/3", 0], ["Zn", "1d", "1/3", "2/3", 0.5]], "relaxed_in": "r²SCAN", "starting_structure": "a calculated one from the Alexandria database"}, "values": {"sites": null}, "ground_state": {"method": "r²SCAN", "program": "dft", "energy_above_hull_meV_per_atom": 88, "magnetic_order": "antiferromagnetic"}, "notes_on_the_results": {"notes": ["The gradients are for atoms at rest. Vzz is the tensor's principal value of largest size, in 10²¹ V/m², and η its asymmetry. C_Q is the size of eQVzz/h, for ⁶⁷Zn, which has spin 5/2 and Q = +122 mb (Stone, IAEA, INDC(NDS)-0833, 2021). A site's number counts its element's sites in the structure's order. None is given as a value, since a gradient at Zn didn't settle.", "The gradient at Zn didn't settle, since its Vzz of about −0.76 changes by 0.32 on a coarser mesh of k-points.", "Vzz at other sites: Mg1 −0.06, Mg2 −0.53, Mg3 +0.31, Mg4 −0.33, Fe −2.00.", "At another element's site that isn't called unsure, a coarser mesh of k-points may change the gradient by up to a quarter, or by 0.04 × 10²¹ V/m² where it is small."]}, "run_times": {"this_property": ["r²SCAN single point with electric field gradients, 2 runs (32 atoms, spin-polarised): 44 s (147 k-points) and 61 s (243 k-points) on 16 vCPUs (Intel Xeon)."]}}